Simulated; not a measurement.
{"formula": "YSc2Pd4Al", "space_group": "R-3m", "property": "orbital make-up of the electronic states", "method": {"name": "r²SCAN, with Löwdin's projections of the states", "program": "our DFT code", "known_error": "In our tests on 61 crystals, our DFT code and VASP agreed within 0.05 eV on a centre and 1 point on a share nine times in ten, but another choice of orbitals often changes a share by 10 to 60% of itself, and typically moves a centre by 0.1 eV, or by 0.3 for an early metal's d and 0.7 for a metal's p."}, "notes": ["Our DFT code projects the states on free atoms' orbitals, made orthogonal by Löwdin's method, and our own script averages over energy, so counts and shares are approximate.", "A shell's centre is the mean energy of the middle 80% of its filled states, over all its element's atoms, and its marks are the means around their 10% and 90% points. Its count includes its share of the bonds, so a formally empty shell has one too.", "Energies are from the Fermi level, and states are counted down to −12 eV, or −17 for Y 4d, Sc 3d and Al 3p. A shell may have gaps between its marks, so its centre is a mean and needn't be a level. Weight in a distant band can pull a mark far out, and the centre too.", "Densities of states are of both spins, and are converged to about 5%, except beside narrow peaks and in dips. Those at the Fermi level are averaged over about 0.1 eV, so beside a steep edge they take in its tail.", "The rest of the states lies in shells that aren't named, such as most elements' outer s, or in no orbital, as between the atoms. Most metals' empty p shells aren't projected on, so their neighbours' counts and shares take in part of that weight.", "The d shells of Y and Sc are wide enough to take in part of the neighbours' states, so their weight in the filled states and at the Fermi level can be too high."], "values": {"filled_shells": {"Y 4d": {"electrons_per_atom": 2.0, "centre_eV": -2.22, "lower_mark_eV": -4.4, "upper_mark_eV": -0.3}, "Sc 3d": {"electrons_per_atom": 1.7, "centre_eV": -2.41, "lower_mark_eV": -4.8, "upper_mark_eV": -0.2}, "Pd 4d": {"electrons_per_atom": 9.3, "centre_eV": -3.59, "lower_mark_eV": -4.6, "upper_mark_eV": -2.4}, "Al 3p": {"electrons_per_atom": 2.4, "centre_eV": -3.2, "lower_mark_eV": -5.4, "upper_mark_eV": -0.3}}, "states_at_the_fermi_level_per_eV_per_atom": 0.56, "mean_states_per_eV_per_atom_in_ranges_from_the_fermi_level": {"−1.5 to 0 eV": 0.5, "−0.3 to 0 eV": 0.62, "0 to 0.3 eV": 0.57, "0 to 1.5 eV": 0.6}, "shares_at_the_fermi_level_percent": {"Sc 3d": 37, "Y 4d": 16, "Pd 4d": 13, "Al 3p": 10, "the rest": 23}, "states_at_the_fermi_level_per_eV_per_atom_of_its_element": {"Y 4d": 0.71, "Sc 3d": 0.83, "Pd 4d": 0.15, "Al 3p": 0.46}}, "structure": {"cell": {"a": 4.585, "c": 23.851}, "sites": [["Y", "3a", 0, 0, 0], ["Sc", "6c", 0, 0, 0.2422], ["Pd", "6c", 0, 0, 0.1292], ["Pd", "6c", 0, 0, 0.394], ["Al", "3b", 0, 0, 0.5]], "relaxed_in": "r²SCAN", "starting_structure": "a calculated one from the Alexandria database"}, "ground_state": {"method": "r²SCAN", "program": "our DFT code", "energy_above_hull_meV_per_atom": 42, "magnetic_order": "none"}, "notes_on_the_results": {"notes": ["Within 1.5 eV of the Fermi level the density of states, per eV and atom and averaged over about 0.1 eV, is highest (1.03) at the upper end of that range. Within 1.5 eV of the Fermi level it is lowest (0.25) at the lower end of that range."]}, "run_times": {"this_property": ["Our DFT code, r²SCAN single point with density of states (8 atoms, 9×9×9 k-mesh, 17×17×17 k-mesh for the density of states): 26 s on 16 vCPUs (AMD EPYC)."]}}